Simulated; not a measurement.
{"formula": "Hf2PSe", "space_group": "R3m", "property": "relaxed structure and formation energy", "method": {"name": "r²SCAN", "program": "dft", "known_error": "On compounds other than oxides and halides in our tests, it missed measured formation enthalpies by 0.06 eV per atom and volumes by 1.6% on average. Its competing phases and elements may have used any of our builds. Put on one zero, their energies agreed within 0.13 meV per atom in nine of ten, but about one magnetic run in fifty ended in another state."}, "notes": ["A learned potential took the relaxation's first steps, and DFT finished it. No distortion of lower symmetry was looked for, except any that an order of spins or orbitals brings, so the crystal may be unstable against one.", "The values with spin–orbit coupling rest on a further run, with no atom moved. All the others leave it out.", "The hull is built from a list of measured and predicted phases of these elements, in the same method. Most of those were relaxed by a learned potential and then loosely by DFT, which in a few left the potential's cell as it was.", "In our tests the cohesive energies of 22 transition metals missed by 0.4 eV per atom on average, and a compound carries its elements' errors in proportion.", "The states at the Fermi level are averaged over about 0.1 eV.", "A label such as Hf1 counts that element's sites, in the structure's order.", "The formation energy is relative to hcp Hf, black P (measured enthalpies usually start from red P or else from white P, which lies higher) and trigonal Se.", "Our list of phases has no other structure of this formula, so none was compared."], "values": {"formation_energy_eV_per_atom": -1.286, "energy_above_hull_meV_per_atom": 107, "cohesive_energy_eV_per_atom": 5.95, "band_gap_eV": 0.0, "states_at_fermi_level_per_eV_per_atom": 0.56, "unenhanced_sommerfeld_coefficient_mJ_per_K2_per_mol_of_atoms": 1.31, "density_g_per_cm3": 10.28, "volume_Å3_per_atom": 18.86, "magnetic_order": "none", "formation_energy_with_spin_orbit_eV_per_atom": -1.282, "band_gap_with_spin_orbit_eV": 0.0, "states_at_fermi_level_with_spin_orbit_per_eV_per_atom": 0.57, "dimensions_of_bonding": 3, "is_polar": true, "nearest_neighbours_Å": {"Hf–P": 2.53, "Hf–Se": 2.78}, "neighbours": {"Hf1": "3 P at 2.53 Å, 3 Se at 2.78 Å and 10 Hf (3 at 3.52, 6 at 3.65 and 1 at 3.73 Å) [HfP₃Se₃ octahedron, angles 82 to 93°]", "Hf2": "3 P at 2.53 Å, 3 Se at 2.85 Å and 10 Hf (3 at 3.52, 6 at 3.65 and 1 at 3.73 Å) [HfP₃Se₃ trigonal prism]", "P": "6 Hf at 2.53 Å", "Se": "6 Hf (3 at 2.78 and 3 at 2.85 Å)"}, "lowest_mixture_of_other_formulas": [{"formula": "Hf3PSe3", "space_group": "I4_132", "share_of_atoms": 0.583, "formation_energy_eV_per_atom": -1.488, "structure_is_from": "Alexandria"}, {"formula": "Hf3P2", "space_group": "Pnma", "share_of_atoms": 0.417, "formation_energy_eV_per_atom": -1.26, "structure_is_from": "the Materials Project"}], "energy_above_that_mixture_meV_per_atom": 107}, "structure": {"cell": {"a": 3.648, "c": 19.638}, "sites": [["Hf", "3a", 0, 0, 0], ["Hf", "3a", 0, 0, 0.19], ["P", "3a", 0, 0, 0.5949], ["Se", "3a", 0, 0, 0.4255]], "relaxed_in": "r²SCAN", "before_relaxation": {"source": "a calculated one from the Alexandria database", "space_group": "R3m", "cell": {"a": 3.653, "c": 19.742}, "sites": [["Hf", "3a", 0, 0, 0], ["Hf", "3a", 0, 0, 0.1893], ["P", "3a", 0, 0, 0.5943], ["Se", "3a", 0, 0, 0.4257]]}}, "notes_on_the_results": {"notes": ["Through its 3 P and 3 Se, each Hf shares a face with 1 Hf, edges with 9 Hf, and corners with 9 Hf (Hf–P/Se–Hf 136 to 180°).", "No lower state came from starting with parallel or opposed spins."]}, "run_times": {"relaxation_and_ground_state": ["The learned potential PET-MAD, first guess at the structure, which DFT may not use (4 atoms): 17 s on 4 vCPUs (Intel Xeon).", "r²SCAN single point, 9 runs: from 8 s (4 atoms, 512 k-points, light settings) to 20 s (4 atoms, 196 k-points, spin-polarised) on 4 vCPUs (Intel Xeon), summing to 2.1 min.", "r²SCAN single point, 2 runs (8 atoms, 256 k-points, spin-polarised, light settings): 7 to 11 s each on 16 vCPUs.", "r²SCAN relaxation (4 atoms, 500 k-points, 5 steps): 20 s on 4 vCPUs (Intel Xeon).", "r²SCAN relaxation (4 atoms, 2,916 k-points, 7 steps): 21 s on 16 vCPUs (Intel Xeon).", "r²SCAN single point with band energies (4 atoms, 578 k-points, bands at 300 k-points): 22 s on 4 vCPUs (Intel Xeon).", "r²SCAN single point with density of states (4 atoms, 2,048 k-points): 39 s on 4 vCPUs (Intel Xeon).", "r²SCAN+SOC single point with density of states (4 atoms, 2,048 k-points): 52 s on 16 vCPUs (Intel Xeon).", "Together these used 39 vCPU-minutes."]}}